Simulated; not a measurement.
{"formula": "CaTi4S8", "space_group": "C2/m", "property": "Bader charges", "method": {"name": "r²SCAN, with Bader's analysis of the density", "program": "our DFT code", "known_error": "In our tests on over 100 crystals, our DFT code's and VASP's mean charges of an element differed by 0.01 e in the median, and by about 0.3 e at most, in perchlorates, where our DFT code's match a calculation with all the electrons."}, "notes": ["Sites are numbered by element in the order of the structure's list, and are given only where an element's atoms differ by 0.05 e or more.", "A Bader charge is not an oxidation state: in a salt it's usually smaller, and in an alloy it also counts how the atoms share the space.", "Our own script averages the atoms' charges, and gives any maximum of the density on a bond between two like atoms of a non-metal or metalloid to those atoms.", "Electrons between the atoms, as in an electride, count as an atom's unless the density has a maximum there."], "caution": "The crystal's structure or ground state is in some doubt; see the notes after the results.", "structure": {"cell": {"a": 11.896, "b": 6.867, "c": 9.013, "beta": 130.55}, "sites": [["Ca", "2a", 0, 0, 0], ["Ti", "4h", 0, 0.2576, 0.5], ["Ti", "4i", 0.2571, 0, 0.509], ["S", "4i", 0.0162, 0, 0.7026], ["S", "4i", 0.4785, 0, 0.2885], ["S", "8j", 0.2302, 0.2487, 0.2898]], "relaxed_in": "r²SCAN", "starting_structure": "a calculated one from the Alexandria database"}, "values": {"mean_charges_e": {"Ca": 1.56, "Ti": 1.81, "S": -1.1}, "charges_of_unlike_sites_e": {"S1": -1.13, "S2": -1.01, "S3": -1.12}, "mean_basin_volumes_Å3": {"Ca": 14.2, "Ti": 8.9, "S": 28.4}}, "ground_state": {"method": "r²SCAN", "program": "our DFT code", "energy_above_hull_meV_per_atom": 6, "magnetic_order": "ferrimagnetic", "kind_of_order_is_decided_in_this_method": false}, "notes_on_the_results": {"notes": ["The remaining notes are on the crystal's structure and ground state.", "The crystal lies 6 meV per atom above another structure of this formula, one from the Materials Project in space group R-3m.", "The magnetic order is undecided, since the lowest states are too close to rank with confidence. DFT often gives a metal weak moments that the real one lacks, so this one's may not be real."]}, "run_times": {"this_property": ["Our DFT code, r²SCAN single point with Bader charges (13 atoms, 360 k-points, spin-polarised): 72 s on 16 vCPUs (AMD EPYC)."]}}